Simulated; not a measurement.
{"formula": "GaTaO4", "space_group": "P2/c", "property": "point defect", "of": {"defect": "Ti on Ta's site"}, "method": {"name": "HSE06 supercell at one k-point, with the atoms relaxed from where r²SCAN left them after a search in PBEsol, and corrected for its size, with r²SCAN's changes of energy in a larger supercell of 192 atoms", "program": "VASP 6.6.1, with our DFT code for the band gap and the permittivities, and pydefect 0.10.1 for the correction", "known_error": "Only two deep acceptors' levels were checked, which were 0.06 and 0.13 eV deeper than measured; it binds localised holes less deeply than our study in r²SCAN, by up to 2 eV in the widest gaps; those tests had no larger supercell and no relaxation in the hybrid."}, "notes": ["Charges from +3 to −2 were calculated, in a supercell of 96 atoms whose images lie 10.7 Å apart. There, at one mean-value k-point, away from Γ, VASP relaxed 46 defect structures with PBEsol, and then, with r²SCAN, the best at each charge that the defect held. A relaxation stops, often at its first step in the second functional, once it is predicted to gain under 4 meV more in the first or 8 meV in the second, and that gain is counted. One that runs out of steps may have up to 50 meV left. The size correction (after Kumagai and Oba) uses a static permittivity of 19 to 26 by axis.", "Where Ti has a partly filled d or f shell, its levels are less sure, since its starting structures and spins come from semilocal functionals, and a hybrid too can misplace such a shell.", "This Ti has no valence electron left to give once the defect's charge is −1, so at +1 and +3 the further holes are on the host's atoms. Only the nearest neighbours are listed, so longer bonds may be left out.", "The remaining notes are on the crystal's structure and ground state.", "In a wide-gap oxide of Ti, V, Nb, Ta, Mo or W, the gap in r²SCAN is typically 0 to 15% below the measured edge of absorption, by our tests."], "caution": "Some of these results are doubtful; see the notes after them.", "structure": {"cell": {"a": 4.595, "b": 5.574, "c": 4.966, "beta": 90.53}, "sites": [["Ga", "2e", 0, 0.1617, 0.25], ["Ta", "2f", 0.5, 0.6797, 0.25], ["O", "4g", 0.229, 0.1139, 0.9206], ["O", "4g", 0.2718, 0.386, 0.4194]], "relaxed_in": "r²SCAN", "starting_structure": "a calculated one from the Materials Cloud three-dimensional crystals database, as copied in the data set Massive Atomic Diversity"}, "values": {"host_band_gap_eV": 5.18, "stable_charges": [3, 1, -1, -2], "further_charges_may_be_stable": true, "transition_levels": [{"charges": "+3/+1", "above_valence_band_eV": 0.89, "below_conduction_band_eV": 4.3}, {"charges": "+1/-1", "above_valence_band_eV": 1.07, "below_conduction_band_eV": 4.11}, {"charges": "-1/-2", "above_valence_band_eV": 4.74, "below_conduction_band_eV": 0.45}]}, "ground_state": {"method": "r²SCAN", "program": "our DFT code", "energy_above_hull_meV_per_atom": 0, "magnetic_order": "none"}, "notes_on_the_results": {"notes": ["VASP then relaxed the perfect cell and seven of the defect's structures in HSE06, on the same lattice. The perfect cell's atoms moved by up to 0.01 Å, which gained 0.06 eV, and the defect's structures were given the same moves beforehand. The valence-band top is the perfect cell's highest level, moved by r²SCAN's step from its k-point to the true top. The gap of 5.18 eV is HSE06's by our DFT code on r²SCAN's structure, plus the 0.04 eV by which relaxing widened it at the cell's k-point. These values leave out spin–orbit coupling, which hardly changes the ground state's gap.", "With r²SCAN, VASP also relaxed the states that are stable or nearly so in a larger supercell, of 192 atoms whose images lie 13.5 Å apart, and corrected them likewise. That changed their energies by +0.05 eV at +3, 0.00 eV at +2, −0.01 eV at +1, 0.00 eV at 0, 0.00 eV at −1 and +0.01 eV at −2. HSE06 wasn't run in that cell, and its energies at those charges are given the same changes.", "As the Fermi level rises through the gap, the defect's charge goes from +3 to +1, then −1, then −2. (+3/+1) lies 0.89 eV above the valence-band top and 4.30 eV below the conduction-band bottom. It takes more than one electron at once (negative U), and there the charge +2 lies 0.16 eV higher. (+1/−1) lies 1.07 eV above the valence-band top and 4.11 eV below the conduction-band bottom. It takes more than one electron at once, but there the charge 0 lies 0.05 eV higher, so near that a negative U isn't shown. (−1/−2) lies 4.74 eV above the valence-band top and 0.45 eV below the conduction-band bottom.", "Counting from the valence-band top, the study from r²SCAN's energies, in HSE06's gap of 5.14 eV on r²SCAN's structure, has (+3/0) unsettled at 0.75 eV; (0/−1) at 1.16 eV; (−1/−2) at 4.99 eV. That study's energy at a charge of 0 isn't plain r²SCAN's, whose self-interaction tends to spread a carrier. The trapped hole's energy is taken from its orbital, as calculated in the same structure without that carrier.", "At a charge of −1, it has 6 O at 1.86 to 2.15 Å, where Ta had 6 O at 1.90 to 2.12 Å. At a charge of −2, with one unpaired electron and 91% of the atoms' spin on one Ti, it has 6 O at 1.92 to 2.16 Å, where Ta had 6 O at 1.90 to 2.12 Å. At a charge of +1, it has 6 O at 1.78 to 2.22 Å, where Ta had 6 O at 1.90 to 2.12 Å, and lies 0.4 Å off the site, and one O atom has moved 1.1 Å off its site, and two O have formed a bond of 1.46 Å. At a charge of +3, it has 6 O at 1.81 to 2.19 Å, where Ta had 6 O at 1.90 to 2.12 Å, and lies 0.5 Å off the site, and one O atom has moved 1.7 Å off its site, and two O have formed a bond of 1.41 Å.", "The defect's own relaxation in HSE06 gained 0.12 eV at +3, 0.05 eV at +2, 0.04 eV at +1, 0.57 eV at 0, 0.01 eV at −1 and 0.05 eV at −2. With self-interaction taken out, the study in r²SCAN traps a hole 1.16 eV from the valence-band top, at a charge of 0. Methods can differ by half an eV or more on such a carrier, even on one structure.", "The following capture's numbers are only for information, and aren't settled, since one of its two states isn't counted as stable. At a charge of 0 the defect can capture an electron from the conduction-band bottom, which frees 4.17 eV. The atoms then move, by 2.9 amu^½ Å in mass-weighted distance, and give 1.53 eV to phonons, so the emission peaks at 2.64 eV. Of that relaxation, 0.35 eV is the correction for the cell's size, mostly for the ions' polarisation beyond it. The motion and its forces are only those within the cell. By the forces that set off that motion, the phonons' mean energy is 54 meV, and so the Huang–Rhys factor is 28. That makes the band 0.68 eV wide at half its height in the cold, and 0.77 eV at 300 K. The two states' parabolas cross 1.1 eV up, which is the classical barrier to capture without light. Any error in HSE06's gap passes into these energies. This capture is at the level (0/−1), 1.02 eV above the valence-band top and 4.17 eV below the conduction-band bottom. That isn't among the levels above, since the state at a charge of 0 misses being stable by 0.05 eV where it comes nearest. In that state, with one unpaired electron and 77% of the atoms' spin on one O, it has 6 O at 1.82 to 2.16 Å, where Ta had 6 O at 1.90 to 2.12 Å.", "In the study in r²SCAN, the last hole at a charge of +3 is bound hardly more deeply, if at all, than one that traps itself in the perfect crystal, which gains 0.68 eV with its self-interaction avoided. So it may belong or pass to the host, and that charge may not be stable. In the study in r²SCAN, the last electron at a charge of −2 is bound hardly more deeply, if at all, than one that traps itself in the perfect crystal, which gains 0.27 eV with its self-interaction avoided. So it may belong or pass to the host, and that charge may not be stable. In such a compound of Ta, HSE06's gap may be too wide as well as too narrow, and the levels' depths err with it."]}, "run_times": {"this_property": ["Our DFT code, r²SCAN single point (12 atoms, 72 k-points): 7 s on 4 vCPUs (Intel Xeon 6975P-C).", "Our DFT code, HSE06 single point with band energies (12 atoms, 48 k-points, bands at 11 k-points): 92 s on 16 vCPUs (AMD EPYC).", "Our DFT code, r²SCAN single point with band energies (12 atoms, 160 k-points, bands at 4 k-points): 10 s on 4 vCPUs (AMD EPYC).", "Our DFT code, r²SCAN DFPT Γ-point phonons, permittivity and Born charges with their ground state (12 atoms, 72 k-points, further k-points of its own for the field's response): 22 s on 16 vCPUs (AMD EPYC).", "pydefect, finite-size charge corrections, 68 runs: 2 to 4 s each on 4 vCPUs, summing to 2.6 min.", "Its runs, timed or not, include those on the perfect crystal, and the semilocal search for the defect's structures."]}}